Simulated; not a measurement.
{"series": "Fluorite oxides with 3 Si on cation sites, in a cell of 32 formula units, stress-free", "what_changes": "the host", "about": "These values are gathered from the members' own records, and the series may have further members that aren't given here. A pair of members is compared in the methods that have both. The methods disagree on it if two put it in opposite orders, each by more than any stated margin, and it's otherwise too close to tell if one is within that margin. Signs are counted likewise. A percentage is null where the mean size is within the margin. Agreement between methods doesn't show that they're right.", "quantities": [{"quantity": "the monoclinic (P2₁/c) phase's energy over the polar phase's, in meV per formula unit", "methods_and_checks": ["DFT, from structures that the learned potential PET-MAD proposed. Each semilocal functional has its own relaxations, and any other method is a single point on those of r²SCAN+rVV10. The nearest checks against measurements follow, for r²SCAN+rVV10. The tetragonal phase's energy over the monoclinic's at 0 K, against the heats of that change in hot HfO2 and ZrO2: 28% too high on 2 values (mark 30%); the change is 98% off. This missed our marks. Whether the dopants with which one lab found a high remanent polarisation (Y, La, Sr, Ba, Nd, Sm and Er) favour polar over monoclinic HfO2, at 6.25%, more than those with a low one (Al, Ga, In, Mg, Co and Ni): 42 of 42 pairs go the right way. This met our marks. The order within either group wasn't tested. Which way HfO2's phases move with more Y, Sr, Ba, Mg or Ce, against experiment: 5 of 6 go the right way. This met our marks. The wrong one is Mg's."], "members": [{"member": "Hf0.5Zr0.5O2", "note": "The polar phase isn't kept in r²SCAN. Its own record lists a doubt. The cell that is listed as the monoclinic phase is strongly distorted, and lies 39% of the way to the tetragonal phase.", "r²SCAN+rVV10": -46.6, "PBEsol": -53.0, "LDA": -37.4, "HSE06": -70.2}, {"member": "HfO2", "note": "The polar phase isn't kept in r²SCAN. Its own record lists a doubt. The cell that is listed as the polar phase is strongly distorted, and lies 28% of the way to the tetragonal phase. The cell that is listed as the monoclinic phase is strongly distorted, and lies 36% of the way to the tetragonal phase.", "r²SCAN+rVV10": -34.7, "PBEsol": -45.9, "LDA": -37.5, "HSE06": -52.8}, {"member": "ZrO2", "note": "No value, as the polar phase relaxed to a structure nearer to the tetragonal phase."}], "agreement": {"margin": 2.0, "all methods": {"on_each_member's_sign": {"agree": 2, "disagree": 0}, "on_each_pair's_order": {"agree": 0, "disagree": 0, "too_close_to_tell": 1}}, "PBEsol against r²SCAN+rVV10": {"on_each_member's_sign": {"agree": 2, "disagree": 0}, "on_each_pair's_order": {"agree": 1, "disagree": 0}, "mean_difference": -8.8, "mean_absolute_difference_as_percent_of_the_mean_size": 21.6, "mean_absolute_difference_in_changes_between_members_as_percent_of_their_mean_size": 40.3}, "LDA against r²SCAN+rVV10": {"on_each_member's_sign": {"agree": 2, "disagree": 0}, "on_each_pair's_order": {"agree": 0, "disagree": 0, "too_close_to_tell": 1}, "mean_difference": 3.2, "mean_absolute_difference_as_percent_of_the_mean_size": 14.8, "mean_absolute_difference_in_changes_between_members_as_percent_of_their_mean_size": 100.8}, "HSE06 against r²SCAN+rVV10": {"on_each_member's_sign": {"agree": 2, "disagree": 0}, "on_each_pair's_order": {"agree": 1, "disagree": 0}, "mean_difference": -20.8, "mean_absolute_difference_as_percent_of_the_mean_size": 51.3, "mean_absolute_difference_in_changes_between_members_as_percent_of_their_mean_size": 46.2}}}, {"quantity": "the tetragonal (P4₂/nmc) phase's energy over the polar phase's, in meV per formula unit", "methods_and_checks": ["DFT, from structures that the learned potential PET-MAD proposed. Each semilocal functional has its own relaxations, and any other method is a single point on those of r²SCAN+rVV10. The nearest checks against measurements follow, for r²SCAN+rVV10. The tetragonal phase's energy over the monoclinic's at 0 K, against the heats of that change in hot HfO2 and ZrO2: 28% too high on 2 values (mark 30%); the change is 98% off. This missed our marks. Whether the dopants with which one lab found a high remanent polarisation (Y, La, Sr, Ba, Nd, Sm and Er) favour polar over monoclinic HfO2, at 6.25%, more than those with a low one (Al, Ga, In, Mg, Co and Ni): 42 of 42 pairs go the right way. This met our marks. The order within either group wasn't tested. Which way HfO2's phases move with more Y, Sr, Ba, Mg or Ce, against experiment: 5 of 6 go the right way. This met our marks. The wrong one is Mg's."], "members": [{"member": "Hf0.5Zr0.5O2", "note": "The polar phase isn't kept in r²SCAN. Its own record lists a doubt. The cell that is listed as tetragonal is so only on average. It has distorted with the cell's own period, and only 62% of the Hf and Zr that could have eight bonds keep them. An undistorted tetragonal phase would lie higher.", "r²SCAN+rVV10": -73.7, "PBEsol": -59.3, "LDA": -61.9, "HSE06": -72.2}, {"member": "HfO2", "note": "The polar phase isn't kept in r²SCAN. Its own record lists a doubt. The cell that is listed as the polar phase is strongly distorted, and lies 28% of the way to the tetragonal phase. The cell that is listed as tetragonal is so only on average. It has distorted with the cell's own period, and only 52% of the Hf and Zr that could have eight bonds keep them. An undistorted tetragonal phase would lie higher.", "r²SCAN+rVV10": -50.1, "PBEsol": -35.0, "LDA": -38.3, "HSE06": -48.3}, {"member": "ZrO2", "note": "No value, as the polar phase relaxed to a structure nearer to the tetragonal phase."}], "agreement": {"margin": 2.0, "all methods": {"on_each_member's_sign": {"agree": 2, "disagree": 0}, "on_each_pair's_order": {"agree": 1, "disagree": 0}}, "PBEsol against r²SCAN+rVV10": {"on_each_member's_sign": {"agree": 2, "disagree": 0}, "on_each_pair's_order": {"agree": 1, "disagree": 0}, "mean_difference": 14.8, "mean_absolute_difference_as_percent_of_the_mean_size": 23.8, "mean_absolute_difference_in_changes_between_members_as_percent_of_their_mean_size": 3.0}, "LDA against r²SCAN+rVV10": {"on_each_member's_sign": {"agree": 2, "disagree": 0}, "on_each_pair's_order": {"agree": 1, "disagree": 0}, "mean_difference": 11.8, "mean_absolute_difference_as_percent_of_the_mean_size": 19.1, "mean_absolute_difference_in_changes_between_members_as_percent_of_their_mean_size": 0.0}, "HSE06 against r²SCAN+rVV10": {"on_each_member's_sign": {"agree": 2, "disagree": 0}, "on_each_pair's_order": {"agree": 1, "disagree": 0}, "mean_difference": 1.65, "mean_absolute_difference_as_percent_of_the_mean_size": 2.7, "mean_absolute_difference_in_changes_between_members_as_percent_of_their_mean_size": 1.3}}}, {"quantity": "the polar phase's gap, in eV", "methods_and_checks": ["DFT, from structures that the learned potential PET-MAD proposed. Each semilocal functional has its own relaxations, and any other method is a single point on those of r²SCAN+rVV10. The gap counts a defect's level. The nearest checks against measurements follow. The HSE06 gap, against a film of Hf0.5Zr0.5O2: 6% too high on 1 value (mark 10%). This met our marks."], "members": [{"member": "Hf0.5Zr0.5O2", "note": "The polar phase isn't kept in r²SCAN.", "r²SCAN+rVV10": 4.37, "PBEsol": 3.85, "LDA": 3.81, "HSE06": 5.51}, {"member": "HfO2", "note": "The polar phase isn't kept in r²SCAN. Its own record lists a doubt. The cell that is listed as the polar phase is strongly distorted, and lies 28% of the way to the tetragonal phase.", "r²SCAN+rVV10": 4.99, "PBEsol": 4.4, "LDA": 4.33, "HSE06": 6.17}, {"member": "ZrO2", "note": "No value, as the polar phase relaxed to a structure nearer to the tetragonal phase."}], "agreement": {"margin": 0.03, "all methods": {"on_each_member's_sign": {"agree": 2, "disagree": 0}, "on_each_pair's_order": {"agree": 1, "disagree": 0}}, "PBEsol against r²SCAN+rVV10": {"on_each_member's_sign": {"agree": 2, "disagree": 0}, "on_each_pair's_order": {"agree": 1, "disagree": 0}, "mean_difference": -0.555, "mean_absolute_difference_as_percent_of_the_mean_size": 11.9, "mean_absolute_difference_in_changes_between_members_as_percent_of_their_mean_size": 11.3}, "LDA against r²SCAN+rVV10": {"on_each_member's_sign": {"agree": 2, "disagree": 0}, "on_each_pair's_order": {"agree": 1, "disagree": 0}, "mean_difference": -0.61, "mean_absolute_difference_as_percent_of_the_mean_size": 13.0, "mean_absolute_difference_in_changes_between_members_as_percent_of_their_mean_size": 16.1}, "HSE06 against r²SCAN+rVV10": {"on_each_member's_sign": {"agree": 2, "disagree": 0}, "on_each_pair's_order": {"agree": 1, "disagree": 0}, "mean_difference": 1.16, "mean_absolute_difference_as_percent_of_the_mean_size": 24.8, "mean_absolute_difference_in_changes_between_members_as_percent_of_their_mean_size": 6.5}}}]}